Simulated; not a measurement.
{"formula": "K2P3", "space_group": "Fmmm", "property": "effective masses", "method": {"name": "r²SCAN+rVV10 without spin–orbit coupling or phonons, as the bare bands' conductivity masses, averaged over each edge's carriers at 300 K", "program": "The DFT code and BoltzTraP2 26.3.1", "known_error": "In our tests against HSE06 with spin–orbit coupling, r²SCAN's mean masses were 8% off for the electrons of 12 semiconductors and 13% off for the holes of nine, which were mostly too light."}, "notes": ["A carrier's mass is the harmonic mean over directions.", "The distance to the next band is the least at one k-point, among the states within 0.1 eV of the edge.", "Coordinates of k are in the reciprocal axes of the conventional cell."], "caution": "The crystal's structure or ground state is in some doubt; see the notes after the results.", "structure": {"cell": {"a": 8.529, "b": 9.279, "c": 14.135}, "sites": [["K", "8f", 0.25, 0.25, 0.25], ["K", "8h", 0, 0.2275, 0], ["P", "8i", 0, 0, 0.3467], ["P", "16n", 0.2184, 0, 0.4238]], "relaxed_in": "r²SCAN+rVV10", "starting_structure": "a calculated one from the Materials Project"}, "values": {"electron_mass_mₑ": 0.63, "electron_masses_by_direction_mₑ": {"along c": 0.31, "along a": 1.2, "along b": 1.4}, "electron_density_of_states_mass_mₑ": 0.78, "effective_density_of_conduction_states_at_300_K_per_cm3": 1.7e+19, "conduction_bottom_at": "zone-boundary point k = (0, 1, 0)", "distance_to_the_next_conduction_band_eV": 0.3, "hole_mass_mₑ": 0.77, "hole_masses_by_direction_mₑ": {"along b": 0.5, "along a": 0.69, "along c": 2.2}, "hole_density_of_states_mass_mₑ": 0.85, "effective_density_of_valence_states_at_300_K_per_cm3": 2e+19, "valence_top_at": "zone-boundary point k = (0, 1, 0)", "distance_to_the_next_valence_band_eV": 0.76}, "ground_state": {"method": "r²SCAN+rVV10", "program": "dft", "energy_above_hull_meV_per_atom": 0, "magnetic_order": "none"}, "notes_on_the_results": {"notes": ["The remaining notes are on the crystal's structure and ground state.", "At its size, the gap in r²SCAN+rVV10 is typically 20 to 40% too narrow, by our tests, and can be under half the real one."]}, "run_times": {"this_property": ["r²SCAN+rVV10 single point with band energies, 6 runs (10 atoms, 75 k-points): from 6 s (bands at 42 k-points) to 22 s (bands at 320 k-points) on 16 vCPUs (Intel Xeon), summing to 76 s.", "BoltzTraP2, band interpolation and Boltzmann transport (10 atoms, 4 bands, 548 irreducible k-points): 15 s on 4 vCPUs (AMD EPYC).", "Together these used 21 vCPU-minutes."]}}